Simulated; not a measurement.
{"series": "A molecule parts over two of the surface's atoms (the etchant: HBr; the proton's relay: none; the surface: bare rutile GeO₂(110); the atoms to which its halves are drawn: Ge and O; the earlier steps' gas: HBr)", "what_changes": "the number of earlier steps on that atom", "about": "These values are gathered from the members' own records, and the series may have further members that aren't given here. A pair of members is compared in the methods that have both. The methods disagree on it if two put it in opposite orders, each by more than any stated margin, and it's otherwise too close to tell if one is within that margin. Signs are counted likewise. A percentage is null where the mean size is within the margin. Agreement between methods doesn't show that they're right.", "quantities": [{"quantity": "the reaction energy, in eV", "methods_and_checks": ["Plane-wave PAW DFT on slabs in VASP 6.6.1, with no zero-point terms. A learned potential proposed the structures, r²SCAN+rVV10 converged them, and any other method is a single point on those. This sort of step hasn't been checked against measurements. Where 17 saddles from the same search were set against experiments, mostly for small molecules on silicon and metals, r²SCAN+rVV10's energy from the gas was off by 0.38 eV on average (70% of their mean size), and too low in 16. These checks, and any counts of repeated searches, are from calculations in our DFT code, another code. The quickest 26 of 28 steps that were searched afresh in both codes had the same sort of outcome, though in one a search found only a part of the path. Their r²SCAN+rVV10 barriers and other energies differed by a mean 0.018 eV (under 2%), and by at most 0.05 eV but for two reaction energies (0.13 and 0.28 eV), whose searches probably found different products. The other 2 weren't compared. RPBE has no dispersion term, so can put a state that dispersion binds, as it does a large adsorbed molecule, far too high. The methods' agreement is therefore also counted without it."], "members": [{"member": "0", "note": "Its own record lists a doubt. Its path ends as Br (on 1 Ge) + H (on 1 O).", "r²SCAN+rVV10": -1.94, "HSE06-D3(BJ)": -1.98, "rev-vdW-DF2": -1.71, "RPBE": -0.98}, {"member": "1", "note": "Other bonds changed too, so its value isn't this step's."}, {"member": "2", "note": "Its own record lists a doubt. It's to the lowest product found, which is at another bond or site than the path. The lowest product also has Ge115–O127 parted, which its energy includes. In the lowest product H150 lies 2.8 Å under Ge115, where it may not get directly from the gas.", "r²SCAN+rVV10": -1.32, "HSE06-D3(BJ)": -1.4, "rev-vdW-DF2": -1.2, "RPBE": -0.79}, {"member": "3", "note": "Other bonds changed too, so its value isn't this step's."}], "agreement": {"margin": 0.03, "all methods but RPBE": {"on_each_member's_sign": {"agree": 2, "disagree": 0}, "on_each_pair's_order": {"agree": 1, "disagree": 0}}, "all methods": {"on_each_member's_sign": {"agree": 2, "disagree": 0}, "on_each_pair's_order": {"agree": 1, "disagree": 0}}, "HSE06-D3(BJ) against r²SCAN+rVV10": {"on_each_member's_sign": {"agree": 2, "disagree": 0}, "on_each_pair's_order": {"agree": 1, "disagree": 0}, "mean_difference": -0.06, "mean_absolute_difference_as_percent_of_the_mean_size": 3.7, "mean_absolute_difference_in_changes_between_members_as_percent_of_their_mean_size": 6.5}, "rev-vdW-DF2 against r²SCAN+rVV10": {"on_each_member's_sign": {"agree": 2, "disagree": 0}, "on_each_pair's_order": {"agree": 1, "disagree": 0}, "mean_difference": 0.175, "mean_absolute_difference_as_percent_of_the_mean_size": 10.7, "mean_absolute_difference_in_changes_between_members_as_percent_of_their_mean_size": 17.7}, "RPBE against r²SCAN+rVV10": {"on_each_member's_sign": {"agree": 2, "disagree": 0}, "on_each_pair's_order": {"agree": 1, "disagree": 0}, "mean_difference": 0.745, "mean_absolute_difference_as_percent_of_the_mean_size": 45.7, "mean_absolute_difference_in_changes_between_members_as_percent_of_their_mean_size": 69.4}}}]}